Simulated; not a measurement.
{"formula": "Y3Fe2Co6Ni", "space_group": "R-3m", "property": "magnetic moments under pressure", "method": {"name": "r²SCAN, from cells of slightly less and more volume with the shape and atoms relaxed, at 0 K", "program": "dft", "known_error": "In our tests of r²SCAN on three strongly magnetic metals, the net moment's fall with pressure was within 12% of the measured one in two of them, but three times too small in YFe₂, and in 29 crystals whose d ln m/d ln V was 1 or more, another meta-GGA found no magnetic order in half, and typically differed by a factor of two in the rest."}, "notes": ["The remaining notes are on the crystal's structure and ground state.", "r²SCAN puts the magnetic metals Cr, Fe and Co too low in energy beside many of their compounds, so one that has been made can seem unstable, most of all where that element is among its competing phases.", "r²SCAN can give a metal moments that are too large, or that the real one lacks, and can choose the wrong order."], "structure": {"cell": {"a": 5.064, "c": 24.077}, "sites": [["Y", "3a", 0, 0, 0], ["Y", "6c", 0, 0, 0.1421], ["Fe", "6c", 0, 0, 0.3307], ["Co", "18h", 0.1619, 0.8381, 0.4141], ["Ni", "3b", 0, 0, 0.5]], "relaxed_in": "r²SCAN", "starting_structure": "a calculated one from the Open Quantum Materials Database"}, "values": {"log_moment_slope_with_log_volume": 0.83, "hydrostatic_bulk_modulus_GPa": 121}, "ground_state": {"method": "r²SCAN", "program": "dft", "energy_above_hull_meV_per_atom": 83, "magnetic_order": "ferromagnetic"}, "notes_on_the_results": {"notes": ["With 2% less and more volume (steps of 0.02 in ln V), and the shape and atoms relaxed, in the same magnetic order, the pressure changes by +2.53 and −2.32 GPa, which is a bulk modulus of 121 GPa. Each 1% of volume changes a by 0.35% and c by 0.29%.", "The integral of the spin density's size, which is 1.63 μB per atom, changes by −1.68% when squeezed and by +1.65% when stretched, so d ln m/d ln V is 0.83. The net moment changes by −0.164 and +0.162 μB per formula unit."]}, "run_times": {"this_property": ["r²SCAN relaxation in a fixed cell, 5 runs (12 atoms, 500 k-points, spin-polarised): from 16 s (1 step) to 56 s (2 steps) on 16 vCPUs, summing to 2.9 min."]}}